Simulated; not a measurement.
{"formula": "Hg2SnBr8", "space_group": "C2/m", "property": "electric field gradients and quadrupole couplings", "method": {"name": "r²SCAN+rVV10", "program": "dft", "known_error": "These runs use's own PAW data, which differ from the ground state's."}, "notes": ["The gradients are for atoms at rest. Vzz is the tensor's principal value of largest size. A coupling is the size of eQVzz/h, for the isotope's tabulated quadrupole moment Q (Stone, IAEA, INDC(NDS)-0833, 2021). A site's number counts its element's sites in the structure's order.", "Spin–orbit coupling is left out, which can move the gradients at and beside Hg and Sn. In our tests it moved some heavy elements' by next to nothing, and Bi's in Bi₂Se₃ by over half.", "We haven't compared a gradient at Hg with measurement, so the known error doesn't cover it.", "The remaining notes are on the crystal's structure and ground state.", "The gap of a halide in r²SCAN+rVV10 is typically 25 to 35% too narrow, by our tests."], "structure": {"cell": {"a": 14.448, "b": 7.634, "c": 6.597, "beta": 96.76}, "sites": [["Hg", "4i", 0.1919, 0, 0.675], ["Sn", "2a", 0, 0, 0], ["Br", "4i", 0.1612, 0, 0.2242], ["Br", "4i", 0.3606, 0, 0.6588], ["Br", "8j", 0.0689, 0.2419, 0.7707]], "relaxed_in": "r²SCAN+rVV10", "starting_structure": "a calculated one from the Alexandria database"}, "values": {"sites": {"Hg": {"Vzz_1e21_V_per_m2": -34.1, "asymmetry": 0.59, "Vzz_axis": "towards a neighbouring Br", "isotope": "201Hg", "quadrupole_coupling_size_MHz": 319, "highest_NQR_line_MHz": 168}, "Sn": {"Vzz_1e21_V_per_m2": -4.72, "asymmetry": 0.25}, "Br1": {"Vzz_1e21_V_per_m2": 41.3, "asymmetry": 0.49, "isotope": "79Br", "quadrupole_coupling_size_MHz": 309, "highest_NQR_line_MHz": 160}, "Br2": {"Vzz_1e21_V_per_m2": 55.1, "asymmetry": 0.09, "isotope": "79Br", "quadrupole_coupling_size_MHz": 412, "highest_NQR_line_MHz": 206}, "Br3": {"Vzz_1e21_V_per_m2": -35.8, "asymmetry": 0.52, "isotope": "79Br", "quadrupole_coupling_size_MHz": 267, "highest_NQR_line_MHz": 139}}}, "ground_state": {"method": "r²SCAN+rVV10", "program": "dft", "energy_above_hull_meV_per_atom": 74, "magnetic_order": "none"}, "run_times": {"this_property": ["r²SCAN+rVV10 single point with electric field gradients (11 atoms, 120 k-points): 21 s on 4 vCPUs (Intel Xeon)."]}}